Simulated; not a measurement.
{"formula": "CeRh3B2", "space_group": "P6/mmm", "property": "Bader charges", "method": {"name": "r²SCAN, with Bader's analysis of the density", "program": "our DFT code", "known_error": "In our tests on over 100 crystals, our DFT code's and VASP's mean charges of an element differed by 0.01 e in the median, and by about 0.3 e at most, in perchlorates, where our DFT code's match a calculation with all the electrons."}, "notes": ["A Bader charge is not an oxidation state: in a salt it's usually smaller, and in an alloy it also counts how the atoms share the space.", "Our own script averages the atoms' charges, and gives any maximum of the density on a bond between two like atoms of a non-metal or metalloid to those atoms.", "Electrons between the atoms, as in an electride, count as an atom's unless the density has a maximum there.", "The remaining notes are on the crystal's structure and ground state.", "r²SCAN leaves the 4f electron of trivalent Ce at the Fermi level, which can make an insulator a metal. A partly filled 4f shell has several states in r²SCAN, and a calculation can end in one that is up to 0.1 eV per atom above the lowest.", "r²SCAN can give a metal moments that are too large, or that the real one lacks, and can choose the wrong order."], "caution": "The crystal's structure or ground state is in some doubt; see the notes after the results.", "values": {"mean_charges_e": {"Ce": 1.4, "Rh": -0.4, "B": -0.11}, "mean_basin_volumes_Å3": {"Ce": 17.9, "Rh": 15.5, "B": 7.8}}, "structure": {"cell": {"a": 5.503, "c": 3.047}, "sites": [["Ce", "1a", 0, 0, 0], ["Rh", "3g", 0.5, 0, 0.5], ["B", "2c", "1/3", "2/3", 0]], "relaxed_in": "r²SCAN", "starting_structure": "a measured one from the Crystallography Open Database"}, "ground_state": {"method": "r²SCAN", "program": "our DFT code", "energy_above_hull_meV_per_atom": 0, "magnetic_order": "ferromagnetic", "kind_of_order_is_decided_in_this_method": false}, "notes_on_the_results": {"notes": ["The remaining notes are on the crystal's structure and ground state.", "The magnetic order is undecided, since the lowest states are too close to rank with confidence."]}, "run_times": {"this_property": ["Our DFT code, r²SCAN single point with Bader charges (6 atoms, 1,600 k-points, spin-polarised): 79 s on 4 vCPUs (AMD EPYC)."]}}